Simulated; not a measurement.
{"formula": "Ba2CuWO6", "space_group": "I4/mmm", "property": "orbital make-up of the electronic states", "method": {"name": "r²SCAN, with Löwdin's projections of the states", "program": "our DFT code", "known_error": "In our tests on 61 crystals, our DFT code and VASP agreed within 0.05 eV on a centre and 1 point on a share nine times in ten, but another choice of orbitals often changes a share by 10 to 60% of itself, and typically moves a centre by 0.1 eV, or by 0.3 for an early metal's d and 0.7 for a metal's p."}, "notes": ["Our DFT code projects the states on free atoms' orbitals, made orthogonal by Löwdin's method, and our own script averages over energy, so counts and shares are approximate.", "A shell's centre is the mean energy of the middle 80% of its filled states, over all its element's atoms, and its marks are the means around their 10% and 90% points. Its count includes its share of the bonds, so a formally empty shell has one too.", "What a shell has below the lowest energy that is counted, as in the 2s bands of N, O and F, is left out, so its count can be short.", "Energies are from the valence-band top, and states are counted down to −12 eV, or −17 for Ba 5p. A shell may have gaps between its marks, so its centre is a mean and needn't be a level. Weight in a distant band can pull a mark far out, and the centre too.", "The shares of the highest filled and the lowest empty state are means over any states that are degenerate with them. Those within 0.3 eV can differ, since a flatter band nearby can outweigh that state.", "The rest of the states lies in shells that aren't named, such as most elements' outer s, or in no orbital, as between the atoms. Most metals' empty p shells aren't projected on, so their neighbours' counts and shares take in part of that weight.", "The empty d shell of Ba is projected on for the shares, and not for the counts.", "The d shell of Ba is wide enough to take in part of the neighbours' states, so its weight in the filled states can be too high.", "These states are calculated without spin–orbit coupling, which would split Ba 5p and W 5d.", "The remaining notes are on the crystal's structure and ground state.", "A measured crystal that otherwise matches it is reported with a distortion to a lower symmetry, which the calculated one lacks.", "r²SCAN can choose the wrong magnetic order, or give one to a crystal that really has none."], "caution": "The crystal's structure or ground state is in some doubt; see the notes after the results.", "values": {"filled_shells": {"Ba 5p": {"electrons_per_atom": 5.9, "centre_eV": -10.88, "lower_mark_eV": -11.2, "upper_mark_eV": -9.4}, "Cu 3d": {"electrons_per_atom": 9.2, "centre_eV": -2.06, "lower_mark_eV": -4.3, "upper_mark_eV": -0.5}, "W 5d": {"electrons_per_atom": 3.1, "centre_eV": -4.58, "lower_mark_eV": -6.2, "upper_mark_eV": -3.2}, "O 2p": {"electrons_per_atom": 5.1, "centre_eV": -2.62, "lower_mark_eV": -5.3, "upper_mark_eV": -0.7}}, "shares_within_0.3_eV_of_the_valence_band_top_percent": {"Cu 3d": 53, "O 2p": 42, "W 5d": 1, "the rest": 4}, "shares_within_0.3_eV_of_the_conduction_band_bottom_percent": {"Cu 3d": 63, "O 2p": 28, "W 5d": 3, "the rest": 6}, "shares_of_the_highest_filled_state_percent": {"Cu 3d": 50, "O 2p": 47, "the rest": 3}, "shares_of_the_lowest_empty_state_percent": {"Cu 3d": 65, "O 2p": 23, "W 5d": 5, "the rest": 8}}, "structure": {"cell": {"a": 5.539, "c": 8.792}, "sites": [["Ba", "4d", 0, 0.5, 0.25], ["Cu", "2a", 0, 0, 0], ["W", "2b", 0, 0, 0.5], ["O", "4e", 0, 0, 0.2824], ["O", "8h", 0.2535, 0.2535, 0]], "relaxed_in": "r²SCAN", "starting_structure": "a measured one from the Crystallography Open Database"}, "ground_state": {"method": "r²SCAN", "program": "our DFT code", "energy_above_hull_meV_per_atom": 12, "magnetic_order": "antiferromagnetic"}, "notes_on_the_results": {"notes": ["The highest energy at which Ba 5p holds most of the states is −10.52 eV, and the next band begins 4.00 eV above that.", "The remaining notes are on the crystal's structure and ground state.", "The crystal's relaxation began in space group I4/m with 10 atoms in the primitive cell, and ended within 0.03 Å of the higher symmetry of space group I4/mmm.", "Without a U, the gap in r²SCAN of a compound with moments on an open d shell can be several times too narrow."]}, "run_times": {"this_property": ["Our DFT code, r²SCAN single point with density of states, 2 runs (20 atoms, 90 k-points, 792-point k-mesh for the density of states, spin-polarised): 2.4 to 2.8 min each on 16 vCPUs (AMD EPYC).", "Of these, the runs added for the analysis of the shells (methods run: r²SCAN) used 45 vCPU-minutes.", "Of these, the runs added for the analysis of the band edges (methods run: r²SCAN) used 39 vCPU-minutes.", "A calculation may also rest on runs that weren't added for it."]}}